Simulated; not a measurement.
{"subject": "A step of wet etching: the Si–H bond of SiH(OH)₂–H, attacked in water by HF₂⁻, with 3 further water molecules", "context": "The molecule can be a dissolved product of etching. The etchant is met in buffered and dilute HF. Clusters and etchants are crossed systematically, so this needn't be a workable etch, and one step's rate isn't a film's etch rate.", "cluster_smiles": "O[SiH:1](O)[H:2]", "etchant_smiles": "[F-:3].F", "numbered_atoms": "1 is the centre, 2 leaves it, and 3 or an atom like it attacks. Protons on N, O, S and halogens are free to move, so the names are of the starting forms.", "total_charge": -1, "method": {"search": "A learned potential (OrbMol-v2), with a correction for the solvent that we fitted to DFT, searched at random for the complexes, intermediates and saddles, with protons passing directly or by way of the other molecules. It kept only paths on which the named etchant breaks the named bond, though a water may bind the centre too, and which leave the cluster's other bonds whole. So an attack by another of the molecules, on another bond or on a capping group may be faster. Most of that search ran on a quicker network that we taught to copy the potential, which then refined the lowest. All structures are closed shells, so no path by way of radicals, or of the solid's own electrons and holes, was searched.", "structures_and_vibrations": "B3LYP-D4 in PySCF, in a C-PCM continuum of water with SMD's radii (but at least 2 Å for metals), then converged the lowest candidates, followed each saddle downhill to both its ends by relaxations in short steps, and gave the vibrations, by differences of its forces. Its basis is def2-SVP on H to F, and def2-TZVP on heavier atoms without the main groups' f functions, with diffuse functions on N, chalcogens and halogens. Every structure, vibration and energy here is from DFT or beyond. ", "energies": "Final energies are single points by PySCF, in the def2-TZVPD basis with density fitting, in SMD's continuum of water at 25 °C, with SMD18's radii for Br and I and at least 2 Å for each metal. Elements past Kr have def2's scalar-relativistic core potentials, and there is no other relativity, no spin–orbit coupling and no counterpoise correction. The second continuum is C-PCM, with 1.2 times the van der Waals radii (1.32 Å for H, and at least 2.4 Å for metals) and no surface tensions. The values in a vacuum are on the same structures. There most ions with two or more negative charges don't bind their last electrons, which only the basis holds in. CCSD(T) is a composite estimate of its basis limit in a vacuum, with ωB97M-V's solvation energy added: Hartree–Fock in quadruple zeta, MP2's correlation extrapolated from triple and quadruple zeta (both by PySCF), and Psi4's DLPNO-CCSD(T) less its local MP2 in triple zeta, with its normal cut-offs, but for a tight one on pairs and looser ones on triples. The bases are jun-cc-pV(n+d)Z for H, B to F and Al to Cl, cc-pwCVnZ for the d block, and aug-cc-pwCVnZ less its highest diffuse shell for the heavier p block, with core potentials from Cu on. The d block's outer cores and the heavier p block's d shells are correlated, and other cores are frozen. On 14 small reactions of ours, the local approximation was 0.014 eV (0.6% of their mean size) from canonical CCSD(T) on average, and at most 0.04 eV (3%), and bound every complex a little too weakly.", "charges_and_bond_orders": "Charges, Wiberg's bond orders (both in intrinsic atomic orbitals) and frontier levels are ωB97M-V's in SMD. Atoms are numbered by their lines in that point's own structure, and angles are in degrees.", "free_energies": "A free energy adds to each method's energy the zero-point and thermal terms of a rigid rotor and harmonic oscillator, with Grimme's free-rotor entropy for soft modes, at 1 mol/L. Each state is the lowest arrangement that was found for it, with no symmetry number or entropy of conformers, so values are for one bond. Changes of conformer and of hydrogen bonds, the moves of protons away from an intermediate's centre or within the reactants' and products' complexes, and a metal's uptake of water are all taken to be fast.", "barriers_and_rates": "The barrier is the largest rise in free energy along the path, from the separate reactants, their complex, or any intermediate that is reached before that rise's top. B3LYP-D4, with estimated thermal terms, judges which minima off the path are so reached. But where such a minimum seemed deep enough to raise the barrier, and its way in lay within about 30 kJ/mol of that top, ωB97M-V at 25 °C settles it for all methods. Every method's barrier is along the path that is lowest by ωB97M-V, which needn't be its own lowest. Rates are Eyring's, with no tunnelling or recrossing. The continuum is that of pure water at 25 °C at every temperature, which is a rough stand-in for a hot or concentrated bath, and its own entropy is counted in the energy. Bringing molecules together costs a gas's entropy here, so a barrier from the separate reactants probably grows too fast with temperature, by roughly 15 kJ/mol in 100 K, and these rates give no reliable activation energy."}, "known_errors": "These calculations missed their check against measurements, in every method. On 31 measured rates of molecules in water, ωB97M-V's barriers are 13 kJ/mol (17%) off on average, which is over a hundredfold in rate. It orders 49 of 53 clearly different pairs of molecules' rates rightly, but its differences are about as far off as the measured ones are large. Against 19 etch rates of Si, Ge and their compounds, each taken as one site's barrier, it's 27 kJ/mol (30%) off, and orders only 16 of 21 clear pairs rightly, so it doesn't predict selectivities. Its 22 activation energies are 30 kJ/mol (51%) too low on average. No molecule tested an oxidation, fluoride's attack on Si, or any bond of Si or Ge but Si–O, and nothing tested HfO₂, ZrO₂, a low-k film or any III–V compound but AlN. For Si–Si and Si–H bonds, ωB97M-V's barriers are 4 kJ/mol (5%) off on average against five etch rates of silicon, in baths with no oxidant. In our own tests, three new searches in place of the one, with an earlier and less thorough way of following them up, moved 102 barriers by 4 kJ/mol (6%) on average, 13 of them by over 10, and by at most 26. Converging and vibrating the structures again in a triple-zeta basis on every atom moved 21 smaller cases' barriers by 1.2 kJ/mol (1.4%) on average, and by at most 4. The forces leave out the grid's response. Adding it, on a finer grid, moved 34 structures' free energies by 0.3 kJ/mol on average (0.4% of a typical barrier), and by at most 3.", "separate_reactants": {"about": "The zero of every level is the cluster alone at 1 mol/L, and the etchant together with its waters at 1 mol/L, each in the continuum. The etchant's waters are arranged as in a further search, for forms with fewer hydrogen bonds, whose softer vibrations lower the free energy. ", "cluster": {"centre": "Si2", "centre's_charge": 1.41, "centre's_neighbours": [{"atoms": "Si2–H5", "group": "H, which leaves", "length_ang": 1.48, "bond_order": 0.87, "charge": -0.22}, {"atoms": "Si2–O1", "group": "OH", "length_ang": 1.652, "bond_order": 0.76, "charge": -0.92, "hydrogen_bonds_accepted": 0, "angle_from_the_leaving_atom": 110}, {"atoms": "Si2–O3", "group": "OH", "length_ang": 1.651, "bond_order": 0.76, "charge": -0.92, "hydrogen_bonds_accepted": 0, "angle_from_the_leaving_atom": 110}, {"atoms": "Si2–H6", "group": "H", "length_ang": 1.472, "bond_order": 0.89, "charge": -0.19, "angle_from_the_leaving_atom": 114}], "highest_filled_eV": -11.205, "lowest_empty_eV": 0.909}, "etchant_with_its_waters": {"molecules": "HF₂⁻ + 3 H₂O", "highest_filled_eV": -11.33, "imaginary_modes_counted_as_real_per_cm": ["52i"]}}, "mechanism": "associative: the centre takes a new group, and the bond breaks afterwards", "lowest_path_found": [{"point": "the reactants' complex", "molecules": "SiH₄O₂ + HF₂⁻ + 3 H₂O", "free_energy_at_25_C_kJ_per_mol": {"ωB97M-V": 18.2, "PBE0-D3(BJ)": 10.9, "r²SCAN-D4": 7.1, "LC-ωPBE-D3(BJ)": 21.6, "CCSD(T)": 23.3, "ωB97M-V in C-PCM": 11.4}, "energy_without_thermal_terms_by_ωB97M-V_kJ_per_mol": -53.1, "centre": "Si2", "centre's_charge": 1.38, "centre's_neighbours": [{"atoms": "Si2–H4", "group": "H, which leaves", "length_ang": 1.477, "bond_order": 0.89, "charge": -0.2}, {"atoms": "Si2–O1", "group": "OH", "length_ang": 1.643, "bond_order": 0.78, "charge": -0.95, "hydrogen_bonds_accepted": 0, "angle_from_the_leaving_atom": 106}, {"atoms": "Si2–O3", "group": "OH", "length_ang": 1.646, "bond_order": 0.77, "charge": -0.95, "hydrogen_bonds_accepted": 0, "angle_from_the_leaving_atom": 106}, {"atoms": "Si2–H11", "group": "H", "length_ang": 1.485, "bond_order": 0.85, "charge": -0.24, "angle_from_the_leaving_atom": 112}]}, {"point": "saddle 1", "what": "Between the two ends of its descents, Si2–F5 forms.", "unstable_mode_per_cm": "92i", "that_mode_mostly_changes": ["Si2–F5"], "free_energy_at_25_C_kJ_per_mol": {"ωB97M-V": 48.3, "PBE0-D3(BJ)": 48.6, "r²SCAN-D4": 43.8, "LC-ωPBE-D3(BJ)": 54.6, "CCSD(T)": 54.1, "ωB97M-V in C-PCM": 42.7}, "energy_without_thermal_terms_by_ωB97M-V_kJ_per_mol": -23.8, "centre": "Si2", "centre's_charge": 1.37, "centre's_neighbours": [{"atoms": "Si2–H4", "group": "H, which leaves", "length_ang": 1.471, "bond_order": 0.87, "charge": -0.21}, {"atoms": "Si2–O1", "group": "OH", "length_ang": 1.699, "bond_order": 0.66, "charge": -0.9, "hydrogen_bonds_accepted": 1, "angle_from_the_leaving_atom": 97}, {"atoms": "Si2–O3", "group": "OH", "length_ang": 1.675, "bond_order": 0.7, "charge": -0.9, "hydrogen_bonds_accepted": 1, "angle_from_the_leaving_atom": 117}, {"atoms": "Si2–F5", "group": "F", "length_ang": 2.243, "bond_order": 0.19, "charge": -0.63, "hydrogen_bonds_accepted": 1, "angle_from_the_leaving_atom": 79}, {"atoms": "Si2–H11", "group": "H", "length_ang": 1.474, "bond_order": 0.87, "charge": -0.21, "angle_from_the_leaving_atom": 119}]}, {"point": "intermediate 1", "what": "an adduct", "molecules": "SiH₄O₂F⁻ + HF + 3 H₂O", "free_energy_at_25_C_kJ_per_mol": {"ωB97M-V": 31.4, "PBE0-D3(BJ)": 31.1, "r²SCAN-D4": 24.5, "LC-ωPBE-D3(BJ)": 36.6, "CCSD(T)": 35.9, "ωB97M-V in C-PCM": 25.8}, "energy_without_thermal_terms_by_ωB97M-V_kJ_per_mol": -42.6, "centre": "Si2", "centre's_charge": 1.39, "centre's_neighbours": [{"atoms": "Si2–H4", "group": "H, which leaves", "length_ang": 1.482, "bond_order": 0.86, "charge": -0.23}, {"atoms": "Si2–O1", "group": "OH", "length_ang": 1.694, "bond_order": 0.68, "charge": -0.89, "hydrogen_bonds_accepted": 1, "angle_from_the_leaving_atom": 117}, {"atoms": "Si2–O3", "group": "OH", "length_ang": 1.83, "bond_order": 0.49, "charge": -0.81, "hydrogen_bonds_accepted": 1, "angle_from_the_leaving_atom": 91}, {"atoms": "Si2–F5", "group": "F", "length_ang": 1.779, "bond_order": 0.43, "charge": -0.64, "hydrogen_bonds_accepted": 1, "angle_from_the_leaving_atom": 90}, {"atoms": "Si2–H11", "group": "H", "length_ang": 1.481, "bond_order": 0.85, "charge": -0.24, "angle_from_the_leaving_atom": 124}]}, {"point": "saddle 2", "what": "Between the two ends of its descents, Si2–H4 breaks and H13 moves from F6 to H4.", "unstable_mode_per_cm": "497i", "that_mode_mostly_changes": ["H4–H13", "F6–H13", "Si2–H4"], "free_energy_at_25_C_kJ_per_mol": {"ωB97M-V": 63.2, "PBE0-D3(BJ)": 56.1, "r²SCAN-D4": 40.2, "LC-ωPBE-D3(BJ)": 70.6, "CCSD(T)": 70.7, "ωB97M-V in C-PCM": 56.8}, "energy_without_thermal_terms_by_ωB97M-V_kJ_per_mol": -3.5, "centre": "Si2", "centre's_charge": 1.59, "centre's_neighbours": [{"atoms": "Si2–H4", "group": "H₂, which leaves", "length_ang": 1.818, "bond_order": 0.35, "charge": -0.31}, {"atoms": "Si2–O1", "group": "OH", "length_ang": 1.667, "bond_order": 0.71, "charge": -0.92, "hydrogen_bonds_accepted": 0, "angle_from_the_leaving_atom": 87}, {"atoms": "Si2–O3", "group": "OH", "length_ang": 1.659, "bond_order": 0.72, "charge": -0.9, "hydrogen_bonds_accepted": 1, "angle_from_the_leaving_atom": 89}, {"atoms": "Si2–F5", "group": "F", "length_ang": 1.68, "bond_order": 0.51, "charge": -0.65, "hydrogen_bonds_accepted": 0, "angle_from_the_leaving_atom": 177}, {"atoms": "Si2–H11", "group": "H", "length_ang": 1.476, "bond_order": 0.82, "charge": -0.24, "angle_from_the_leaving_atom": 82}], "other_changing_bonds": [{"atoms": "H4–H13", "length_ang": 1.01, "bond_order": 0.41}, {"atoms": "F6–H13", "length_ang": 1.146, "bond_order": 0.4}]}, {"point": "the products' complex", "molecules": "SiH₃O₂F + F⁻ + H₂ + 3 H₂O", "free_energy_at_25_C_kJ_per_mol": {"ωB97M-V": -79.6, "PBE0-D3(BJ)": -75.3, "r²SCAN-D4": -93.9, "LC-ωPBE-D3(BJ)": -70.5, "CCSD(T)": -77.1, "ωB97M-V in C-PCM": -89.9}, "energy_without_thermal_terms_by_ωB97M-V_kJ_per_mol": -128.9, "centre": "Si2", "centre's_charge": 1.71, "centre's_neighbours": [{"atoms": "Si2–H4", "group": "H₂, which leaves", "length_ang": 3.8, "bond_order": 0, "charge": 0.0}, {"atoms": "Si2–O1", "group": "OH", "length_ang": 1.615, "bond_order": 0.83, "charge": -0.96, "hydrogen_bonds_accepted": 0}, {"atoms": "Si2–O3", "group": "OH", "length_ang": 1.623, "bond_order": 0.81, "charge": -0.95, "hydrogen_bonds_accepted": 0}, {"atoms": "Si2–F5", "group": "F", "length_ang": 1.632, "bond_order": 0.59, "charge": -0.61, "hydrogen_bonds_accepted": 0}, {"atoms": "Si2–H11", "group": "H", "length_ang": 1.466, "bond_order": 0.86, "charge": -0.21}]}], "barrier": {"at_25_C_kJ_per_mol": {"ωB97M-V": 63.2, "PBE0-D3(BJ)": 56.1, "r²SCAN-D4": 43.8, "LC-ωPBE-D3(BJ)": 70.6, "CCSD(T)": 70.7, "ωB97M-V in C-PCM": 56.8}, "range_over_the_methods_kJ_per_mol": 26.9, "that_range_as_percent_of_ωB97M-V's_barrier": 43, "by_ωB97M-V_it_runs": "from the separate reactants to saddle 2", "its_parts_by_ωB97M-V_kJ_per_mol": {"energy_in_a_vacuum": -55.0, "the_continuum": 51.4, "zero_point_energy": 7.8, "thermal_enthalpy": -7.1, "minus_T_times_entropy": 66.0}, "the_same_rise_by_the_structures'_B3LYP-D4_kJ_per_mol": 75.0}, "rates": [{"celsius": 25, "barrier_by_ωB97M-V_kJ_per_mol": 63.2, "log10_of_the_rate_per_second_with_1_mol_per_L_of_etchant": {"ωB97M-V": 1.7, "PBE0-D3(BJ)": 3.0, "r²SCAN-D4": 5.1, "LC-ωPBE-D3(BJ)": 0.4, "CCSD(T)": 0.4, "ωB97M-V in C-PCM": 2.8}, "log10_of_the_dilute_rate_constant_from_the_separate_reactants_by_ωB97M-V_L_per_mol_s": 1.7}, {"celsius": 80, "barrier_by_ωB97M-V_kJ_per_mol": 74.7, "log10_of_the_rate_per_second_with_1_mol_per_L_of_etchant": {"ωB97M-V": 1.8, "PBE0-D3(BJ)": 2.9, "r²SCAN-D4": 4.7, "LC-ωPBE-D3(BJ)": 0.7, "CCSD(T)": 0.7, "ωB97M-V in C-PCM": 2.8}}], "net_reaction": {"about": "That bond's reaction with the neutral reagent, between separate molecules in the continuum with no explicit water, each at 1 mol/L but for water, which is pure. Against eight measured equilibria, ωB97M-V's net reactions are 28 kJ/mol (109%) too favourable for the four in which HF replaces a borate's OH, and 6 (47%) off on average for the rest. Against the NBS tables (Wagman et al., J. Phys. Chem. Ref. Data 11, Suppl. 2, 1982), ωB97M-V in SMD hydrates a lone HF 14 kJ/mol (43%) too weakly, and a water 4 kJ/mol (16%) too strongly, which by itself makes the side with HF too high.", "smiles": "F + O[SiH2]O >> O[SiH](O)F + [H][H]", "free_energy_at_25_C_kJ_per_mol": {"ωB97M-V": -127.2, "PBE0-D3(BJ)": -118.6, "r²SCAN-D4": -134.5, "LC-ωPBE-D3(BJ)": -122.0, "CCSD(T)": -126.8, "ωB97M-V in C-PCM": -132.3}, "energy_without_thermal_terms_by_ωB97M-V_kJ_per_mol": -122.0}, "starts_in_the_search": 8913, "series": ["Si–H, with H or OH on the centre, in which what changes is the number of OH groups on the centre", "SiH(OH)₂–H with each etchant"], "structures_ang": {"the separate cluster": ["O 0.505 1.329 0.428", "Si -0.413 0.095 -0.174", "O 0.487 -1.101 -0.873", "H 0.934 1.222 1.292", "H -1.244 -0.478 0.908", "H -1.193 0.689 -1.272", "H 0.925 -1.757 -0.309"], "the reactants' complex": ["O -0.194 2.104 -1.347", "Si -1.624 1.391 -0.966", "O -1.869 -0.050 -1.722", "H -2.686 2.294 -1.456", "F 1.845 -1.539 -1.449", "F -0.351 -2.020 -0.902", "O 1.991 0.973 -0.315", "O 1.134 0.434 2.235", "O -0.661 -1.560 1.703", "H 0.642 1.705 -0.966", "H -1.704 1.196 0.504", "H -1.316 -0.824 -1.433", "H 0.850 -1.773 -1.209", "H 1.739 0.785 0.624", "H 2.033 0.090 -0.738", "H 1.816 0.055 2.810", "H 0.484 -0.300 2.085", "H -1.557 -1.206 1.803", "H -0.572 -1.755 0.738"], "saddle 1": ["O 1.284 0.947 1.655", "Si 0.556 -0.574 1.443", "O 1.236 -1.008 -0.025", "H -0.841 -0.115 1.416", "F -0.521 -2.517 1.140", "F -2.346 -2.384 -0.264", "O 0.299 0.803 -1.988", "O 0.509 2.894 -0.137", "O -2.348 -0.116 -1.886", "H 2.245 0.963 1.790", "H 1.044 -1.349 2.598", "H 0.988 -1.904 -0.303", "H -1.512 -2.451 0.385", "H 0.350 1.622 -1.444", "H 0.706 0.124 -1.408", "H 0.829 2.262 0.552", "H 1.257 3.489 -0.298", "H -1.422 0.216 -1.920", "H -2.314 -0.902 -1.305"], "intermediate 1": ["O 1.336 0.132 0.787", "Si 0.077 1.226 1.085", "O 0.716 2.354 -0.205", "H 0.297 2.250 2.133", "F -0.620 0.134 2.304", "F 0.515 1.816 -2.493", "O -1.113 -2.284 -1.405", "O 1.224 -0.779 -1.850", "O -1.644 -2.195 1.373", "H 1.328 -0.638 1.375", "H -1.168 1.118 0.291", "H 0.970 0.070 -2.267", "H 0.615 2.078 -1.436", "H -1.274 -2.219 -0.439", "H -0.303 -1.750 -1.568", "H 1.594 2.733 -0.038", "H 1.373 -0.522 -0.912", "H -1.320 -1.348 1.751", "H -2.603 -2.179 1.513"], "saddle 2": ["O -1.398 -1.564 -1.536", "Si 0.236 -1.697 -1.231", "O 0.904 -0.841 0.023", "H 0.464 -0.243 -2.299", "F 0.049 -3.097 -0.323", "F -0.231 1.797 -2.317", "O 1.082 1.867 0.060", "O -0.647 1.886 2.237", "O -0.281 -0.831 2.495", "H -0.287 2.324 3.023", "H 1.126 -2.313 -2.234", "H 1.030 0.141 -0.058", "H 0.120 0.706 -2.312", "H 0.455 1.981 0.813", "H 0.560 2.043 -0.752", "H -1.656 -0.796 -2.065", "H -0.565 0.918 2.422", "H 0.142 -0.939 1.608", "H -1.104 -1.341 2.444"], "the products' complex": ["O -1.567 0.039 -0.479", "Si -0.801 1.284 -1.166", "O 0.649 0.959 -1.818", "H -4.158 2.768 -0.185", "F -0.583 2.436 -0.032", "F -0.538 -1.373 1.301", "O 1.325 0.293 2.049", "O 2.436 -0.372 -0.398", "O 1.076 -2.782 -0.187", "H -1.150 -0.537 0.255", "H -1.655 1.876 -2.200", "H 1.349 0.457 -1.295", "H 0.595 -0.357 1.851", "H 2.196 -0.067 0.510", "H 1.770 -0.055 2.836", "H 2.064 -1.286 -0.426", "H -4.013 2.044 0.000", "H 0.409 -2.306 0.381", "H 0.596 -3.020 -0.995"]}, "run_times": ["search by a learned potential (OrbMol-v2) plus a model of solvation, 2 runs (12 to 19 atoms): 333 to 1,414 s each on 16 vCPUs (AMD EPYC).", "convergence of saddles, with the descents to their ends, by B3LYP-D4 in C-PCM water, in PySCF, 2 runs (19 atoms): 251 to 414 s each on 8 vCPUs (AMD EPYC).", "relaxation of the lowest candidates by B3LYP-D4 in C-PCM water, in PySCF, 3 runs (19 atoms): 241 to 351 s each on 8 vCPUs (AMD EPYC, Intel Xeon).", "vibrations by B3LYP-D4 in C-PCM water, in PySCF, 5 runs (19 atoms): 163 to 310 s each on 16 vCPUs (AMD EPYC).", "search by a learned potential (OrbMol-v2) plus a model of solvation, 4 runs (2 to 7 atoms): 11 to 138 s each on 4 vCPUs (AMD EPYC).", "relaxation of the lowest candidates by B3LYP-D4 in C-PCM water, in PySCF, 5 runs (2 to 12 atoms): 12 to 105 s each on 4 vCPUs (AMD EPYC).", "vibrations by B3LYP-D4 in C-PCM water, in PySCF, 5 runs (2 to 12 atoms): 4 to 189 s each on 4 vCPUs (AMD EPYC).", "def2-TZVPD single points in PySCF, in four functionals in SMD water, and in ωB97M-V also in C-PCM and a vacuum, 10 runs (2 to 19 atoms): 5 to 566 s each on 4 vCPUs (AMD EPYC, Intel Xeon)."]}